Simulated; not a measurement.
{"formula": "KBeAsO4", "space_group": "I-4", "property": "orbital make-up of the electronic states", "method": {"name": "r²SCAN, with Löwdin's projections of the states", "program": "our DFT code", "known_error": "In our tests on 61 crystals, our DFT code and VASP agreed within 0.05 eV on a centre and 1 point on a share nine times in ten, but another choice of orbitals often changes a share by 10 to 60% of itself, and typically moves a centre by 0.1 eV, or by 0.3 for an early metal's d and 0.7 for a metal's p."}, "notes": ["Our DFT code projects the states on free atoms' orbitals, made orthogonal by Löwdin's method, and our own script averages over energy, so counts and shares are approximate.", "A shell's centre is the mean energy of the middle 80% of its filled states, over all its element's atoms, and its marks are the means around their 10% and 90% points. Its count includes its share of the bonds, so a formally empty shell has one too.", "What a shell has below the lowest energy that is counted, as in the 2s bands of N, O and F, is left out, so its count can be short.", "Energies are from the valence-band top, and states are counted down to −12 eV, or −17 for K 3p and As 4s. A shell may have gaps between its marks, so its centre is a mean and needn't be a level. Weight in a distant band can pull a mark far out, and the centre too.", "The shares of the highest filled and the lowest empty state are means over any states that are degenerate with them. Those within 0.3 eV can differ, since a flatter band nearby can outweigh that state.", "The remaining notes are on the crystal's structure and ground state.", "The gap in r²SCAN is typically 20 to 30% too narrow, by our tests."], "caution": "Some of these results are doubtful; see the notes after them.", "structure": {"cell": {"a": 5.197, "c": 7.205}, "sites": [["K", "2a", 0, 0, 0], ["Be", "2c", 0, 0.5, 0.25], ["As", "2b", 0, 0, 0.5], ["O", "8g", 0.0956, 0.2487, 0.3675]], "relaxed_in": "r²SCAN", "starting_structure": "a calculated one from the Alexandria database"}, "values": {"filled_shells": {"K 3p": {"electrons_per_atom": 6.0, "centre_eV": -10.49, "lower_mark_eV": -10.6, "upper_mark_eV": -10.4}, "As 4s": {"electrons_per_atom": 0.5, "centre_eV": -8.33, "lower_mark_eV": -8.9, "upper_mark_eV": -7.3}, "As 4p": {"electrons_per_atom": 1.2, "centre_eV": -4.51, "lower_mark_eV": -5.5, "upper_mark_eV": -1.8}, "O 2p": {"electrons_per_atom": 5.0, "centre_eV": -1.96, "lower_mark_eV": -5.8, "upper_mark_eV": -0.2}}, "shares_within_0.3_eV_of_the_valence_band_top_percent": {"O 2p": 97, "the rest": 2}, "shares_within_0.3_eV_of_the_conduction_band_bottom_percent": {"O 2p": 16, "As 4s": 14, "the rest": 70}, "shares_of_the_highest_filled_state_percent": {"O 2p": 97, "the rest": 3}, "shares_of_the_lowest_empty_state_percent": {"O 2p": 13, "As 4s": 13, "the rest": 74}}, "ground_state": {"method": "r²SCAN", "program": "our DFT code", "energy_above_hull_meV_per_atom": 14, "magnetic_order": "none"}, "notes_on_the_results": {"notes": ["The highest energy at which K 3p holds most of the states is −10.42 eV, and the next band begins 1.30 eV above that.", "The rest of the states lies in shells that aren't named, such as most elements' outer s, or in no orbital, as between the atoms. At the conduction-band bottom it is so large that the named shells are a poor description. Most metals' empty p shells aren't projected on, so their neighbours' counts and shares take in part of that weight.", "The remaining notes are on the crystal's structure and ground state.", "The crystal lies 14 meV per atom above another structure of this formula, one built by analogy with a form of KBePO₄, in space group Pna2_1."]}, "run_times": {"this_property": ["Our DFT code, r²SCAN single point with density of states (7 atoms, 7×7×7 k-mesh, 15×15×15 k-mesh for the density of states): 29 s on 16 vCPUs (Intel Xeon)."]}}